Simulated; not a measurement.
{"formula": "Sr3Mn2PuO9", "space_group": "P-3m1", "property": "electric field gradients and quadrupole couplings", "method": {"name": "r²SCAN+U (U = 1.7 eV on Mn and 1 eV on Pu)", "program": "dft", "known_error": "In our tests on 74 crystals, none a known magnet or with a U, 83 quadrupole couplings lay typically 10% from the measured ones, but small ones can be far off, and in four salts with nearly degenerate d orbitals Fe's Mössbauer splittings were mostly 1.6 to 3 times too large."}, "notes": ["The gradients are for atoms at rest. Vzz is the tensor's principal value of largest size. A coupling is the size of eQVzz/h, for the isotope's tabulated quadrupole moment Q (Stone, IAEA, INDC(NDS)-0833, 2021). A site's number counts its element's sites in the structure's order.", "Spin–orbit coupling is left out, which can move the gradients at and beside Pu. In our tests it moved some heavy elements' by next to nothing, and Bi's in Bi₂Se₃ by over half.", "The remaining notes are on the crystal's structure and ground state.", "In our tests on oxides, the gap in r²SCAN with a U missed measured ones by 0.5 eV on average, and was about as often too wide as too narrow.", "r²SCAN+U can choose the wrong magnetic order, or give one to a crystal that really has none."], "caution": "The crystal's structure or ground state is in some doubt; see the notes after the results.", "values": {"sites": {"Sr1": {"Vzz_1e21_V_per_m2": 2.22, "asymmetry": 0.68, "isotope": "87Sr", "quadrupole_coupling_size_MHz": 16.4, "highest_NQR_line_MHz": 2.62}, "Sr2": {"Vzz_1e21_V_per_m2": 0.74, "asymmetry": 0.6, "isotope": "87Sr", "quadrupole_coupling_size_MHz": 5.45, "highest_NQR_line_MHz": 0.881}, "Mn": {"Vzz_1e21_V_per_m2": 0.43, "asymmetry": 0.32, "Vzz_axis": "towards a neighbouring O", "isotope": "55Mn", "quadrupole_coupling_size_MHz": 3.47, "highest_NQR_line_MHz": 1.02}, "Pu": {"Vzz_1e21_V_per_m2": null}, "O1": {"Vzz_1e21_V_per_m2": 10.5, "asymmetry": 0.06, "isotope": "17O", "quadrupole_coupling_size_MHz": 6.5, "highest_NQR_line_MHz": 1.95}, "O2": {"Vzz_1e21_V_per_m2": 7.08, "asymmetry": 0.09, "isotope": "17O", "quadrupole_coupling_size_MHz": 4.38, "highest_NQR_line_MHz": 1.31}}}, "structure": {"cell": {"a": 5.591, "c": 7.052}, "sites": [["Sr", "1a", 0, 0, 0], ["Sr", "2d", "1/3", "2/3", 0.2929], ["Mn", "2d", "1/3", "2/3", 0.8422], ["Pu", "1b", 0, 0, 0.5], ["O", "3e", 0.5, 0, 0], ["O", "6i", 0.1759, 0.8241, 0.687]], "relaxed_in": "r²SCAN+U (U = 1.7 eV on Mn and 1 eV on Pu)", "starting_structure": "a calculated one from the Alexandria database"}, "ground_state": {"method": "r²SCAN+U", "program": "dft", "energy_above_hull_meV_per_atom": 70, "magnetic_order": "antiferromagnetic"}, "notes_on_the_results": {"notes": ["In 10²¹ V/m², Vzz comes out as −20.3 (asymmetry 0.45) at Pu. That isn't given as a value, since the f shell may be partly filled, and this calculation can't be relied on for which of its orbitals are filled.", "By Löwdin's projections, Mn's d orbitals hold 4.98 electrons, and dxy + dx²−y² − (dxz + dyz)/2 − dz² is +0.04, with z along the axis of Vzz. These counts move charge from anions to cations, so they compare only between sites with like neighbours, and to about 0.03 electron. A positive imbalance makes Vzz more positive, but uneven p orbitals, which aren't counted, often outweigh it.", "The gradients are those of the magnetic state, whose order, uneven filling of the orbitals or slight distortion can give a site a gradient or an asymmetry that the structure's symmetry forbids. Where it makes a site's atoms differ, the largest is given. Vzz runs from +9.9 to +10.5 at O1 and from +6.41 to +7.08 at O2. An NQR line leaves out the hyperfine field of that order, which would split it.", "The remaining notes are on the crystal's structure and ground state.", "The ground state's moments on plutonium are the spins alone, without the orbital moments that spin–orbit coupling brings. The real moments on plutonium, and their order, may be quite different, or they may vanish.", "An order of the f orbitals strains the crystal by up to 0.3% and shifts atoms by up to 0.05 Å, which is averaged out in the structure that is given.", "The electrons with a U may settle in several states, and this is the lowest that a search found in this cell."]}, "run_times": {"this_property": ["r²SCAN+U single point with electric field gradients (30 atoms, 120 k-points, spin-polarised): 2.1 min on 16 vCPUs (Intel Xeon).", "r²SCAN+U single point (30 atoms, 120 k-points, spin-polarised): 96 s on 16 vCPUs (Intel Xeon).", "Together these used 60 vCPU-minutes."]}}